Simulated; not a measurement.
{"formula": "Fe2TiO4", "space_group": "Imma", "property": "the elastic constants, and the bulk, shear and Young's moduli, in a hybrid", "method": {"name": "small strains in a hybrid, starting from the crystal as relaxed in B3LYP", "program": "dft", "run_in": "B3LYP", "in_general": "The crystal is strained slightly along each independent direction, in the hybrid that relaxed it and its own magnetic order. Each cell's atoms are relaxed on a coarse k-mesh, and r²SCAN's change of stress on a fine one corrects for that, except in a magnetic or correlated insulator, or where a strain nearly closes r²SCAN's gap. The moduli are Hill's means at 0 K. The DFT code relaxes the crystal and each strained cell's atoms, and gives the stresses. Our own scripts combine them and fit the constants.", "caveats": ["The real crystal is a cubic inverse spinel, with Ti and Fe mixed on the octahedral sites. This is an ordered model of it, in Imma, whose a and b axes lie at 45° to the cube's."]}, "caution": "Some of these results are doubtful; see the notes after them.", "structure": {"cell": {"a": 5.924, "b": 6.001, "c": 8.933}, "sites": [["Fe", "4c", 0.25, 0.25, 0.25], ["Fe", "4e", 0, 0.25, 0.6379], ["Ti", "4a", 0, 0, 0], ["O", "8h", 0, 0.006, 0.2181], ["O", "8i", 0.2239, 0.25, 0.0014]], "relaxed_in": "B3LYP", "starting_structure": "a guess, made by putting its elements into the structure of NiFe2O4 from the Materials Project"}, "values": {"bulk_modulus_in_GPa": null, "shear_modulus_in_GPa": null, "Young's_modulus_in_GPa": null}, "notes_on_the_results": {"notes": ["There are no reliable elastic constants in B3LYP. A strained cell lies 3.0 meV per atom lower than it would if its stress were linear in the strain, so the stresses give no reliable elastic constants. That can happen where a strain lets an open shell's orbitals or spins settle into another state, or where the crystal is near an instability.", "A linear fit to the stresses all the same gives, in GPa, C₁₁ = 218, C₁₂ = 83.8, C₁₃ = 133, C₂₂ = 311, C₂₃ = 117, C₃₃ = 225, C₄₄ = 85.9, C₅₅ = 67.2, C₆₆ = −24.2 (atoms relaxed under strains of about 1%, x along a and y in the plane of a and b). By those the crystal would be mechanically unstable. These numbers may be far off, and don't count as results."]}, "run_times": {"this_calculation": ["B3LYP relaxation in a fixed cell for the elastic constants, 7 runs (14 atoms, 75 k-points, spin-polarised): from 99 s (1 step) to 61 min (12 steps) on 16 vCPUs (AMD EPYC), summing to 3.4 h."]}}